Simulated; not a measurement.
{"formula": "C14H11NO3S", "space_group": "P-1", "property": "refractive index and optical absorption", "method": {"name": "r²SCAN+rVV10 by independent particles, moved to HSE06's gap, without excitons, local fields, phonons or spin–orbit coupling", "program": "dft", "known_error": "In our tests on three crystals of molecules or rare-gas atoms the refractive index was 6 to 9% too high, partly because their relaxed cells are denser than the measured ones."}, "notes": ["Local fields, which are strong in a molecule or a molecular ion, would lower the index most along its bonds, and can halve the birefringence, though they hardly changed a carbonate's.", "The onsets rest on HSE06's gap, which is too narrow in such crystals, and leave out excitons, which lower a real edge and so take back much of that error, or reverse it. In our two tests, that gap lay 0.3 and 0.4 eV above the measured edge of absorption.", "Coordinates of k are in the reciprocal axes of the conventional cell.", "The remaining notes are on the crystal's structure and ground state.", "In a crystal of molecules, the gap in r²SCAN+rVV10 was typically 35 to 45% narrower than by G₀W₀ in our tests."], "values": {"refractive_index_at_long_wavelengths": 1.83, "electronic_permittivity": 3.33, "refractive_index_at_589_nm": 1.89, "refractive_index_at_589_nm_by_polarisation": {"at 28° from c": 1.75, "at 22° from b": 1.85, "at 28° from a": 2.04}, "birefringence_at_long_wavelengths": 0.252, "birefringence_at_589_nm": 0.291, "abbe_number": 18, "onset_of_direct_absorption_at_1_per_μm_eV": 3.45, "onset_above_band_gap_eV": 0.08, "onset_of_direct_absorption_at_10_per_μm_eV": 3.96, "direct_absorption_at_589_nm_per_μm": 0, "efficiency_of_an_ideal_solar_cell_0.5_μm_thick_by_direct_absorption_percent": 1.0}, "structure": {"cell": {"a": 6.591, "b": 7.912, "c": 11.845, "alpha": 78.74, "beta": 75.22, "gamma": 85.71}, "sites": [["C", "2i", 0.0183, 0.1664, 0.3716], ["C", "2i", 0.0226, 0.1121, 0.7279], ["C", "2i", 0.1571, 0.9054, 0.3096], ["C", "2i", 0.1663, 0.8513, 0.6619], ["C", "2i", 0.1811, 0.0453, 0.3606], ["C", "2i", 0.1822, 0.6011, 0.5794], ["C", "2i", 0.188, 0.9906, 0.7116], ["C", "2i", 0.2942, 0.491, 0.813], ["C", "2i", 0.3204, 0.7114, 0.6222], ["C", "2i", 0.3486, 0.7515, 0.0093], ["C", "2i", 0.3984, 0.3816, 0.8957], ["C", "2i", 0.3913, 0.6281, 0.1037], ["C", "2i", 0.4334, 0.6069, 0.7107], ["C", "2i", 0.4734, 0.1664, 0.0604], ["H", "2i", 0.0367, 0.2225, 0.7668], ["H", "2i", 0.1066, 0.3547, 0.4611], ["H", "2i", 0.194, 0.7794, 0.9933], ["H", "2i", 0.2816, 0.8073, 0.3003], ["H", "2i", 0.272, 0.5485, 0.1677], ["H", "2i", 0.3167, 0.0543, 0.395], ["H", "2i", 0.3323, 1.0085, 0.7355], ["H", "2i", 0.4597, 0.064, 0.1366], ["H", "2i", 0.4454, 0.4743, 0.3368], ["H", "2i", 0.4422, 0.3059, 0.5137], ["H", "2i", 0.4836, 0.3068, 0.2555], ["O", "2i", 0.1045, 0.4868, 0.8228], ["O", "2i", 0.2414, 0.4669, 0.5407], ["O", "2i", 0.4705, 0.7878, 0.518], ["N", "2i", 0.0035, 0.3163, 0.42], ["S", "2i", 0.2541, 0.2391, 0.0133]], "relaxed_in": "r²SCAN+rVV10", "starting_structure": "a measured one from the Crystallography Open Database"}, "ground_state": {"method": "r²SCAN+rVV10", "program": "dft", "energy_above_hull_meV_per_atom": 218, "magnetic_order": "none"}, "notes_on_the_results": {"notes": ["Every transition is moved up by 0.77 eV, which makes the least direct gap 3.42 eV, as in HSE06. The band gap in HSE06 is 3.37 eV, and without phonons nothing is absorbed between the two.", "The transition across r²SCAN+rVV10's least direct gap, at a point near k = (0.17, 0.39, 0.21), is forbidden or nearly so: its Kane energy 2|p|²/m is under 0.01 eV. The first transition at that point whose mean Kane energy is 1 eV or more lies 1.84 eV higher.", "Some polarisation reaches 1 per μm at 3.42 eV, and each has done so by 3.80 eV. But they don't all reach it at once until 4.12 eV.", "Up to 10 eV, the mean ε₂, smoothed by 0.1 eV, has 6 peaks, of which the lowest in energy and the most prominent are 2.7 at 4.8 eV, 3.8 at 5.3 eV, 2.0 at 6.3 eV and 3.1 at 7.0 eV."]}, "run_times": {"this_property": ["HSE06 single point with band energies (60 atoms, 18 k-points, bands at 8 k-points): 82 s on 32 vCPUs (Intel Xeon).", "r²SCAN+rVV10 single point with independent-particle optics (60 atoms, 36 k-points, 239 bands, k·p interpolation between the k-points): 75 s on 16 vCPUs (Intel Xeon).", "r²SCAN+rVV10 single point with independent-particle optics (60 atoms, 36 k-points, 1 k-point for the optics, 84 empty bands): 55 s on 16 vCPUs (Intel Xeon).", "Together these used 78 vCPU-minutes."]}}